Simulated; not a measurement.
{"formula": "KCl", "space_group": "Fm-3m", "property": "relaxed structure and ground state", "method": {"name": "revPBE+D3", "program": "dft", "in_general": "The crystal is relaxed with density functional theory in a plane-wave PAW code, using revPBE+D3, with spin. That is revPBE, a GGA functional, with the D3(BJ) correction for dispersion forces. DFT starts from a learned potential's guess (PET-MAD or PET-OMat) where that lies near the starting structure, and from the starting structure too where the guess goes far. A few collinear magnetic orders are tried wherever a moment survives, and the relaxation keeps the starting symmetry unless such an order lowers it. All this is at 0 K, for perfectly ordered crystals, without zero-point energy, spin–orbit coupling or a Hubbard U."}, "values": {"volume_Å3_per_atom": 31.59, "density_g_per_cm3": 1.96, "formation_energy_eV_per_atom": -2.158, "band_gap_eV": 5.45, "least_direct_gap_eV": 5.45, "magnetic_order": "none"}, "structure": {"cell": {"a": 6.323}, "sites": [["K", "4a", 0, 0, 0], ["Cl", "4b", 0.5, 0.5, 0.5]], "relaxed_in": "revPBE+D3", "starting_structure": "a measured one from the Crystallography Open Database", "before_relaxation": {"space_group": "Fm-3m", "cell": {"a": 6.288}, "sites": [["K", "4a", 0, 0, 0], ["Cl", "4b", 0.5, 0.5, 0.5]]}}, "measured": ["Measured at 298 K: a = 6.288 Å (Walker et al., American Mineralogist 89, 204, 2004; COD 9003112). The relaxed volume is 1.7% larger."], "notes_on_the_results": {"notes": ["Relaxed KCl: space group Fm-3m, 2 atoms in the primitive cell, 31.59 Å³ per atom, 1.96 g/cm³", "Neighbours: K has 6 Cl at 3.16 Å [KCl₆ octahedron]. Cl has 6 K at 3.16 Å.", "Formation energy: −2.158 eV per atom, from bcc K (space group Im-3m) and Cl₂ molecules.", "Magnetism: no moments survive from a start with parallel spins.", "Band gap (revPBE+D3): 5.45 eV, direct, at Γ."]}, "run_times": {"this_calculation": ["revPBE+D3 single point, 2 runs (2 atoms): 1 s (5×5×5 k-mesh, spin-polarised) and 1 s (9×9×9 k-mesh) on 4 vCPUs (Intel Xeon).", "revPBE+D3 relaxation (2 atoms, 5×5×5 k-mesh, 4 steps): 2 s on 4 vCPUs (Intel Xeon).", "revPBE+D3 single point with band energies, 2 runs (2 atoms, 5×5×5 k-mesh): 2 s (bands at 2 k-points) and 3 s (bands at 47 k-points) on 4 vCPUs (Intel Xeon).", "s-dftd3, D3 dispersion energies at several volumes (2 atoms): 1 s on 4 vCPUs (AMD EPYC).", "Together these used 40 vCPU-seconds."]}}